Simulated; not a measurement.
{"formula": "V2Se3S", "space_group": "P-6m2", "property": "band gap", "method": {"name": "HSE06, without phonons or spin–orbit coupling", "program": "dft", "known_error": "In our tests HSE06 left no gap in two magnets that are measured to have one of about 1 eV or more."}, "notes": ["The calculation keeps the crystal's symmetry, so it could miss a gap that needs orbitals or charges to order, or atoms to pair.", "The remaining notes are on the crystal's structure and ground state.", "r²SCAN+rVV10 can give a metal moments that are too large, or that the real one lacks, and can choose the wrong order."], "caution": "The crystal's structure or ground state is in some doubt; see the notes after the results.", "structure": {"cell": {"a": 3.295, "c": 25.325}, "sites": [["V", "1a", 0, 0, 0], ["V", "1b", 0, 0, 0.5], ["V", "2h", "1/3", "2/3", 0.2452], ["Se", "2g", 0, 0, 0.1824], ["Se", "2g", 0, 0, 0.3081], ["Se", "2h", "1/3", "2/3", 0.4371], ["S", "2h", "1/3", "2/3", 0.0574]], "relaxed_in": "r²SCAN+rVV10", "starting_structure": "a calculated one from the Alexandria database"}, "values": {"band_gap_eV": 0.0}, "ground_state": {"method": "r²SCAN+rVV10", "program": "dft", "energy_above_hull_meV_per_atom": 32, "band_gap_eV": 0.0, "magnetic_order": "ferrimagnetic", "kind_of_order_is_decided_in_this_method": false}, "notes_on_the_results": {"notes": ["The valence and conduction bands overlap, by at least 0.30 eV.", "It isn't counted as a half-metal in HSE06: the spin of the negative moments has a gap of 0.82 eV, but the Fermi level lies at or beyond its lower edge.", "The remaining notes are on the crystal's structure and ground state.", "The magnetic order is undecided, since the lowest states are too close to rank with confidence. Its opposed V moments are equal, as in an antiferromagnet, and it counts as ferrimagnetic only because no symmetry relates their sites.", "The V ions lie on a symmetry axis and, by a rough count from the net moment, may have their d level partly filled, and no run started from a Jahn–Teller distortion that alternates from ion to ion. So r²SCAN+rVV10 could have missed a gap that needs such a distortion, or an order of the orbitals or charges.", "The ground state's bands, in r²SCAN+rVV10, touch or overlap only slightly, and that functional can close a real gap."]}, "run_times": {"this_property": ["HSE06 single point with band energies (12 atoms, 128 k-points, bands at 3 k-points, spin-polarised): 9.7 min on 16 vCPUs (Intel Xeon).", "HSE06 single point with band energies (12 atoms, 128 k-points, bands at 3 k-points, spin-polarised): 14 min on 32 vCPUs (AMD EPYC).", "PBEsol+U single point, 2 runs (12 atoms, 25 k-points, spin-polarised): 13 to 22 s each on 4 vCPUs (Intel Xeon 6975P-C).", "PBEsol+U search for the lowest filling of the orbitals (12 atoms, 25 k-points, spin-polarised, light settings): 93 s on 4 vCPUs (AMD EPYC 9R45).", "Together these used 9.9 vCPU-hours."]}}